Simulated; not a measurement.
{"formula": "Fe2Zn", "space_group": "Cmcm", "property": "electric field gradients and quadrupole couplings", "method": {"name": "r²SCAN", "program": "dft", "known_error": "In our tests on 74 crystals, none a known magnet or with a U, 83 quadrupole couplings lay typically 10% from the measured ones, but small ones can be far off, and in four salts with nearly degenerate d orbitals Fe's Mössbauer splittings were mostly 1.6 to 3 times too large."}, "notes": ["The gradients are for atoms at rest. Vzz is the tensor's principal value of largest size. A coupling is the size of eQVzz/h, for the isotope's tabulated quadrupole moment Q (Stone, IAEA, INDC(NDS)-0833, 2021). A site's number counts its element's sites in the structure's order.", "The gradients are those of the magnetic state, whose order, uneven filling of the orbitals or slight distortion can give a site a gradient or an asymmetry that the structure's symmetry forbids. Where it makes a site's atoms differ, the largest is given. An NQR line leaves out the hyperfine field of that order, which would split it.", "The remaining notes are on the crystal's structure and ground state.", "r²SCAN puts the magnetic metals Cr, Fe and Co too low in energy beside many of their compounds, so one that has been made can seem unstable, most of all where that element is among its competing phases.", "r²SCAN can give a metal moments that are too large, or that the real one lacks, and can choose the wrong order."], "caution": "Some of these results are doubtful; see the notes after them.", "structure": {"cell": {"a": 4.016, "b": 9.111, "c": 3.981}, "sites": [["Fe", "4c", 0, 0.0914, 0.25], ["Fe", "4c", 0, 0.7516, 0.25], ["Zn", "4c", 0, 0.4163, 0.25]], "relaxed_in": "r²SCAN", "starting_structure": "a calculated one from the Alexandria database"}, "values": {"sites": {"Fe1": {"Vzz_1e21_V_per_m2": 0.87, "asymmetry": 0.04}, "Fe2": {"Vzz_1e21_V_per_m2": 2.13, "asymmetry": 0.42}, "Zn": {"Vzz_1e21_V_per_m2": -1.81, "asymmetry": 0.11, "Vzz_axis": "along a", "isotope": "67Zn", "quadrupole_coupling_size_MHz": 5.34, "highest_NQR_line_MHz": 1.6}}}, "ground_state": {"method": "r²SCAN", "program": "dft", "energy_above_hull_meV_per_atom": 42, "magnetic_order": "ferromagnetic"}, "notes_on_the_results": {"notes": ["At Fe1 and Fe2, a coarser mesh of k-points may change the gradient by up to a quarter, or by 0.04 × 10²¹ V/m² where it is small."]}, "run_times": {"this_property": ["r²SCAN single point with electric field gradients, 2 runs (6 atoms, spin-polarised): 39 s (2,808 k-points) and 58 s (5,400 k-points) on 16 vCPUs (AMD EPYC)."]}}